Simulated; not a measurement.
{"series": "Ni(CH3NC(CH3)NCH2)(Me-amd)* → Ni(Me-amd)* + CH3NC(CH3)NCH2* (Me-amd is N,N'-dimethylacetamidinate, C4H9N2), on the clean faces of conductors", "what_changes": "the face", "about": "These values are gathered from the members' own records, and the series may have further members that aren't given here. A pair of members is compared in the methods that have both. The methods disagree on it if two put it in opposite orders, each by more than any stated margin, and it's otherwise too close to tell if one is within that margin. Signs are counted likewise. A percentage is null where the mean size is within the margin. Agreement between methods doesn't show that they're right.", "quantities": [{"quantity": "the reaction's energy, in eV"}, {"quantity": "the barrier, as the rise from the reactants to the highest of them, the top and the products, in eV", "methods_and_checks": ["Plane-wave PAW DFT. rev-vdW-DF2 made the structures and vibrations, from starts that learned potentials proposed, and r²SCAN+rVV10, optB88-vdW and RPBE are single points on those structures. optB88-vdW is close kin to rev-vdW-DF2, so their agreement shows little, and RPBE has no dispersion, so it binds large fragments too weakly. A star marks what is adsorbed. Each fragment is alone in its cell on a clean face, where a film that grows is crowded and rough. Energies are electronic, with no zero-point energy unless they say so. Against 15 barriers of small molecules on Ru, Rh, Ir and NiAl, derived from measurements (three are those of functionals that match molecular beams, one of them RPBE), the mean absolute error was 0.41 eV (46% of the mean size) in rev-vdW-DF2, 0.50 (55%) in r²SCAN+rVV10, 0.35 (39%) in optB88-vdW and 0.16 (18%) in RPBE. On average rev-vdW-DF2 put the 7 from the gas 0.56 eV (77%) too low, the 5 splittings on the surface 0.29 eV (31%) too low and the 3 recombinations 0.28 eV (22%) too high. In rev-vdW-DF2, 29 differences between them of over 0.2 eV (0.87 on average) were 58% off, and 86% had the right sign. So rev-vdW-DF2 missed our pass mark (0.2 eV and 25%, with differences under 50% off and 85% right in sign). RPBE met it. Trends between faces are barely tested. No measured case had a halogen, a precursor or a large ligand, or was on Mo or a silicide. In all 26 whole reactions that were checked against tabulated enthalpies (of metal halides, carbonyls and RuO₄), all four methods put the way from the gaseous precursor to the film too far uphill, by a mean 1.6 to 1.9 eV a molecule (47% to 57% of the mean size). Their spread doesn't show this error, and how it's shared among the steps is unknown."], "members": [{"member": "Ni(111)", "rev-vdW-DF2": 0.99, "r²SCAN+rVV10": 0.76, "optB88-vdW": 0.97}, {"member": "NiAl(100)", "rev-vdW-DF2": 0.94, "r²SCAN+rVV10": 1.02, "optB88-vdW": 0.95}, {"member": "NiAl(110)", "rev-vdW-DF2": 0.35, "r²SCAN+rVV10": 0.47, "optB88-vdW": 0.31}, {"member": "NiSi(010)", "note": "On the lowest proposed path DFT couldn't converge this step's saddle, so the barrier is only an estimate, which may be too high or too low. Ni(CH3NC(CH3)NCH2)(Me-amd)* moves distant atoms of the slab by up to 0.46 Å, so its energy may include a change of the face itself. The top moves distant atoms of the slab by up to 0.43 Å, so its energy may include a change of the face itself. ", "rev-vdW-DF2": 0.01, "r²SCAN+rVV10": 0.0, "optB88-vdW": 0.06}, {"member": "NiSi(111)", "rev-vdW-DF2": 1.06, "r²SCAN+rVV10": 1.17, "optB88-vdW": 1.0}, {"member": "Ni₂Al₃(10-11)", "rev-vdW-DF2": 0.86, "r²SCAN+rVV10": 0.97, "optB88-vdW": 0.89}, {"member": "δ-Ni₂Si(100)", "rev-vdW-DF2": 0.32, "r²SCAN+rVV10": 0.45, "optB88-vdW": 0.28}]}]}